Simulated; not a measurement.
{"formula": "ScUS3", "space_group": "Cmcm", "property": "magnetic ground state among collinear orders", "method": {"name": "r²SCAN", "program": "dft", "known_error": "On compounds of Ce, Yb and the actinides in our tests, it told rightly whether a magnet has a net moment or is an antiferromagnet in 29 of 41, and gave moments to 30 of 43 that have no magnetic order."}, "notes": ["The moments are spins alone, and a site's is that within a sphere whose radius is about 0.4 of its atom's shortest bond.", "A label such as S1 counts that element's sites, in the structure's order.", "The values with spin–orbit coupling rest on a further run, with no atom moved and the spins started along c. All the others leave it out.", "A partly filled 5f shell has several states in r²SCAN, and a calculation can end in one that is up to 0.1 eV per atom above the lowest, with another gap and another ranking of the magnetic orders.", "The moments on uranium are the spins alone, without the orbital moment, which opposes the spin and is usually as large or larger. The real moments on uranium, and their order, may be quite different, or they may vanish.", "r²SCAN puts the filled 5f levels of uranium too high and the empty ones too low, so the real gap may be much wider than r²SCAN's.", "The ground state's two gaps alone don't show whether spin–orbit coupling has inverted the bands."], "caution": "Some of these results are doubtful; see the notes after them.", "values": {"magnetic_order": "antiferromagnetic", "kind_of_order_is_decided_in_this_method": true, "net_moment_μB_per_formula_unit": 0.0, "site_moments_μB": {"U": [2.44, -2.44], "S1": [0.03, -0.03]}, "with_spin_orbit": {"sizes_of_spin_moments_μB": {"U": 2.3}}, "without_it_on_the_same_k_points": {"sizes_of_spin_moments_μB": {"U": 2.44}}, "list_of_orders": [{"order": "the ground state's order (spins opposed in none of the U–U pairs at 3.76 Å, none at 4.98 Å and all at 6.39 Å)", "energy_meV_per_magnetic_atom": -16.7}, {"order": "spins opposed in none of the U–U pairs at 3.76 Å, all at 4.98 Å and none at 6.39 Å", "energy_meV_per_magnetic_atom": -13.7}, {"order": "spins opposed in none of the U–U pairs at 3.76 Å, half at 4.98 Å and all at 6.39 Å", "energy_meV_per_magnetic_atom": -5.0}, {"order": "spins opposed in none of the U–U pairs at 3.76 Å, half at 4.98 Å and none at 6.39 Å", "energy_meV_per_magnetic_atom": -4.6}, {"order": "parallel spins", "energy_meV_per_magnetic_atom": 0}, {"order": "spins opposed in all of the U–U pairs at 3.76 Å, half at 4.98 Å and half at 6.39 Å", "energy_meV_per_magnetic_atom": 80}]}, "structure": {"cell": {"a": 3.76, "b": 12.221, "c": 9.224}, "sites": [["Sc", "4a", 0, 0, 0], ["U", "4c", 0, 0.2526, 0.25], ["S", "4c", 0, 0.9192, 0.25], ["S", "8f", 0, 0.3596, 0.5605]], "relaxed_in": "r²SCAN", "starting_structure": "a calculated one from the Materials Project"}, "ground_state": {"method": "r²SCAN", "program": "dft", "energy_above_hull_meV_per_atom": 0}, "notes_on_the_results": {"notes": ["By their coarse meshes of k-points, the list's energies can be several meV off.", "Spins are parallel out to 4.98 Å, and opposed in all of the U–U pairs at 6.39 Å and in none at 7.29 Å. The spins form alternating (010) layers, 6.1 Å apart.", "This is the lowest state found from nine collinear starts. The list's distances and energies, per U, are from rougher runs with fewer k-points, on the structure relaxed from parallel spins. With the full k-points, and relaxed only where that promised a gain, this state lies 16.1 meV per U below parallel spins. Relaxing this order promised next to no gain, so its structure is the one to which the parallel start relaxed. The list leaves out further states, from +51 up."]}}